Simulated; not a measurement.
{"formula": "Fr2NaEuF6", "space_group": "Fm-3m", "property": "effective masses", "method": {"name": "r²SCAN without spin–orbit coupling or phonons, as the bare bands' conductivity masses, averaged over each edge's carriers at 300 K", "program": "The DFT code and BoltzTraP2 26.3.1"}, "notes": ["The distance to the next band is the least at one k-point, among the states within 0.1 eV of the edge.", "The masses are averaged over magnetic domains.", "A density-of-states mass is that of one band with both spins which would hold as many carriers.", "Spin–orbit coupling on its heavy atoms can change the masses markedly.", "The moments are held in their order, which a real crystal may have lost at 300 K. Another order, even of nearly the same energy, can halve or double a heavy mass.", "Values are capped at 50 mₑ. A heavier mass is only rough, and the interpolation's noise can make it far too light.", "The remaining notes are on the crystal's structure and ground state.", "Nearly all the compounds of Fr from which the hull is built are copies of like elements' compounds, so a missing competing phase is likelier than usual.", "r²SCAN puts Eu's filled 4f levels too high, which narrows the gap of a compound of divalent Eu or closes it, and its volume can be 5% too small. It also binds trivalent Eu too weakly, by about 0.6 eV for each Eu atom beyond its usual error, in our test against measurement.", "Beside the open 4f shell of trivalent Ce, Eu or Yb, the gap in r²SCAN usually opens at the 4f levels, and was 4 to 8 times too narrow in our tests on five oxides.", "With spin–orbit coupling a gap in r²SCAN is usually too narrow, so it needn't be nearer the real one than the gap without.", "r²SCAN can choose the wrong magnetic order, or give one to a crystal that really has none."], "caution": "Some of these results are doubtful; see the notes after them.", "values": {"electron_mass_mₑ": "over 50", "electron_density_of_states_mass_mₑ": 14, "effective_density_of_conduction_states_at_300_K_per_cm3": 1.3e+21, "conduction_bottom_at": "L", "distance_to_the_next_conduction_band_of_its_spin_eV": 4.67, "distance_to_the_conduction_bottom_of_the_other_spin_eV": 3.75, "hole_mass_mₑ": "over 50", "hole_density_of_states_mass_mₑ": 35, "effective_density_of_valence_states_at_300_K_per_cm3": 5.1e+21, "valence_top_at": "Γ", "distance_to_the_next_valence_band_of_its_spin_eV": 0.0, "distance_to_the_valence_top_of_the_other_spin_eV": 1.72}, "structure": {"cell": {"a": 9.207}, "sites": [["Fr", "8c", 0.25, 0.25, 0.25], ["Na", "4a", 0, 0, 0], ["Eu", "4b", 0.5, 0.5, 0.5], ["F", "24e", 0.257, 0, 0]], "relaxed_in": "r²SCAN", "starting_structure": "a guess, made by putting other elements into another crystal's structure, with its cell estimated from like compounds, by learned potentials and a fit to DFT's volumes"}, "ground_state": {"method": "r²SCAN", "program": "dft", "energy_above_hull_meV_per_atom": 0, "magnetic_order": "ferromagnetic", "kind_of_order_is_decided_in_this_method": false}, "notes_on_the_results": {"notes": ["Electrons, whose edge lies at L: 92 mₑ in all directions. Their density-of-states mass, that of one band with both spins which would hold as many carriers as all their valleys do, is 14.2 mₑ. At the edge's own wavevector, the next band of its spin lies 6.04 eV higher. Among the states within 0.1 eV of the edge, that vertical distance falls to about 4.67 eV. The other spin's edge lies about 3.75 eV higher.", "Holes, whose edge lies at Γ: 150 mₑ in all directions. Their density-of-states mass, that of one band with both spins which would hold as many carriers as all their valleys do, is 34.6 mₑ. Two bands of one spin meet at the edge, to within 5 meV. The other spin's edge lies about 1.72 eV lower.", "The gap of these bands, 0.94 eV, is well under HSE06's, 5.15, so their edges may be other states than the real ones, or have other shapes.", "The remaining notes are on the crystal's structure and ground state.", "Its Eu has a moment of about 6 μB, which marks it as trivalent, or nearly so. The real trivalent ion has no moment in its ground state, since its orbital moment, which is left out here, cancels its spin. r²SCAN also puts its one empty majority-spin 4f level at or just above the Fermi level, which closes any real gap or makes it far too narrow.", "The magnetic order is undecided, since the lowest states are too close to rank with confidence.", "A distortion to a lower symmetry strains the crystal by up to 0.5% and shifts atoms by up to 0.02 Å, which is averaged out in the structure that is given."], "on_the_method": {"known_error": "We have no test on magnets or on bands as narrow as its electrons' and holes', whose masses depend strongly on the functional, and whose real carriers often hop as small polarons."}}, "run_times": {"this_property": ["r²SCAN single point with band energies, 4 runs (10 atoms, 6×6×6 k-mesh, spin-polarised): from 14 s (bands at 44 k-points) to 64 s (bands at 320 k-points) on 16 vCPUs, summing to 2.4 min.", "r²SCAN single point with band energies (10 atoms, 6×6×6 k-mesh, bands at 1 k-point, spin-polarised): 29 s on 4 vCPUs (AMD EPYC).", "BoltzTraP2, band interpolation and Boltzmann transport (10 atoms, 4 bands, 44 irreducible k-points): 4 s on 4 vCPUs (AMD EPYC).", "Together these used 40 vCPU-minutes."]}}